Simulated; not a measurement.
{"formula": "EuInI3", "space_group": "Cmcm", "property": "electric field gradients and quadrupole couplings", "method": {"name": "r²SCAN+rVV10", "program": "dft", "known_error": "In our tests on 74 crystals, none a known magnet or with a U, 83 quadrupole couplings lay typically 10% from the measured ones, but small ones can be far off, and in four salts with nearly degenerate d orbitals Fe's Mössbauer splittings were mostly 1.6 to 3 times too large."}, "notes": ["The gradients are for atoms at rest. Vzz is the tensor's principal value of largest size. A coupling is the size of eQVzz/h, for the isotope's tabulated quadrupole moment Q (Stone, IAEA, INDC(NDS)-0833, 2021). A site's number counts its element's sites in the structure's order.", "Spin–orbit coupling is left out, which can move the gradients at and beside Eu, In and I. In our tests it moved some heavy elements' by next to nothing, and Bi's in Bi₂Se₃ by over half.", "We haven't compared a gradient at Eu with measurement, so the known error doesn't cover it.", "The gradients are those of the magnetic state, whose order, uneven filling of the orbitals or slight distortion can give a site a gradient or an asymmetry that the structure's symmetry forbids. Where it makes a site's atoms differ, the largest is given. An NQR line leaves out the hyperfine field of that order, which would split it.", "The remaining notes are on the crystal's structure and ground state.", "r²SCAN can make the volume of a compound of divalent Eu 5% too small.", "r²SCAN puts europium's filled 4f states too high, so the real gap may be much wider than r²SCAN's.", "With spin–orbit coupling a gap in r²SCAN+rVV10 is usually too narrow, so it needn't be nearer the real one than the gap without.", "r²SCAN+rVV10 can choose the wrong magnetic order, or give one to a crystal that really has none."], "caution": "The crystal's structure or ground state is in some doubt; see the notes after the results.", "structure": {"cell": {"a": 4.648, "b": 14.97, "c": 11.763}, "sites": [["Eu", "4a", 0, 0, 0], ["In", "4c", 0, 0.2514, 0.25], ["I", "4c", 0, 0.9163, 0.25], ["I", "8f", 0, 0.3576, 0.5591]], "relaxed_in": "r²SCAN+rVV10", "starting_structure": "a calculated one, made by putting other elements into a structure from the Materials Project or the Crystallography Open Database and relaxing it with the learned potential PET-OMat"}, "values": {"sites": {"Eu": {"Vzz_1e21_V_per_m2": 2.22, "asymmetry": 0.01, "isotope": "151Eu", "quadrupole_coupling_size_MHz": 48.5, "highest_NQR_line_MHz": 14.6}, "In": {"Vzz_1e21_V_per_m2": 3.06, "asymmetry": 0.25, "isotope": "115In", "quadrupole_coupling_size_MHz": 57.1, "highest_NQR_line_MHz": 9.47}, "I1": {"Vzz_1e21_V_per_m2": -4.16, "asymmetry": 0.61, "Vzz_axis": "along a", "isotope": "127I", "quadrupole_coupling_size_MHz": 69.3, "highest_NQR_line_MHz": 19.5}, "I2": {"Vzz_1e21_V_per_m2": -9.54, "asymmetry": 0.01, "Vzz_axis": "at 75° to its shortest bond (to Eu)", "isotope": "127I", "quadrupole_coupling_size_MHz": 159, "highest_NQR_line_MHz": 47.6}}}, "ground_state": {"method": "r²SCAN+rVV10", "program": "dft", "energy_above_hull_meV_per_atom": 20, "magnetic_order": "ferromagnetic", "kind_of_order_is_decided_in_this_method": false}, "notes_on_the_results": {"notes": ["By Löwdin's projections, I1's p orbital along the axis of Vzz holds 1.77 electrons, and the two across it 1.75 each on average; I2's p orbital along the axis of Vzz holds 1.82 electrons, and the two across it 1.74 each on average. These counts move charge from anions to cations, so they compare only between sites with like neighbours, and to about 0.03 electron. In our tests an imbalance of under 0.2 electron followed the gradient poorly.", "The remaining notes are on the crystal's structure and ground state.", "The magnetic order is undecided, since the lowest states are too close to rank with confidence.", "The gap depends on the order: in r²SCAN+rVV10 and on the same k-points, another state, with opposed spins and no net moment, has a gap that is 0.10 eV wider."]}, "run_times": {"this_property": ["r²SCAN+rVV10 single point with electric field gradients (10 atoms, 96 k-points, spin-polarised): 52 s on 16 vCPUs (Intel Xeon).", "r²SCAN+rVV10 single point (10 atoms, 96 k-points, spin-polarised): 56 s on 16 vCPUs (Intel Xeon).", "Together these used 29 vCPU-minutes."]}}